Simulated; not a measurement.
{"formula": "Tl2BiP2S7", "space_group": "C2/c", "property": "a calculation that gave no result", "of": "relaxed structure and ground state", "method": {"name": "r²SCAN", "program": "ABINIT 10.8.3", "in_general": "The crystal is relaxed with density functional theory in ABINIT, a plane-wave PAW code, using r²SCAN, a meta-GGA functional, with spin. DFT starts from a learned potential's guess (PET-MAD or PET-OMat) where that lies near the starting structure, and from the starting structure too where the guess goes far. A few collinear magnetic orders are tried wherever a moment survives, and the relaxation keeps the starting symmetry unless such an order lowers it. All this is at 0 K, for perfectly ordered crystals, without zero-point energy, spin–orbit coupling, a Hubbard U or long-range dispersion forces. ABINIT's PAW files are the JTH set, which was made with PBE."}, "notes": ["Its times may leave out other runs that it had begun."], "structure": {"relaxed_in": null, "starting_structure": "a measured one from the Crystallography Open Database", "before_relaxation": {"space_group": "C2/c", "cell": {"a": 22.964, "b": 6.694, "c": 18.472, "beta": 121.2}, "sites": [["Tl", "8f", 0.011, 0.0234, 0.3864], ["Tl", "8f", 0.1819, 0.4988, 0.5269], ["Bi", "8f", 0.1605, 0.4558, 0.7454], ["P", "8f", 0.0488, 0.4824, 0.8112], ["P", "8f", 0.1624, 0.0021, 0.1348], ["S", "8f", 0.0242, 0.4837, 0.8996], ["S", "8f", 0.0985, 0.2295, 0.8104], ["S", "8f", 0.0986, 0.2356, 0.5827], ["S", "8f", 0.1015, 0.2754, 0.3088], ["S", "8f", 0.1048, 0.252, 0.0982], ["S", "8f", 0.2168, 0.0349, 0.7642], ["S", "8f", 0.2305, 0.0085, 0.0931]]}}, "notes_on_the_results": {"notes": ["Our own script stopped ABINIT's run of band energies, because its log had been silent for 30 minutes. But ABINIT logs only the first k-point of such a run, so it was probably still working. That is listed as an error, though the stop was ours."]}, "run_times": {"this_calculation": ["The learned potential PET-MAD, first guess at the structure, which DFT may not use (48 atoms): 35 s on 4 vCPUs (AMD EPYC).", "ABINIT, r²SCAN single point, 2 runs (48 atoms, 5 k-points, spin-polarised, light settings): 25 to 30 min each on 16 vCPUs (AMD EPYC).", "The learned potential PET-OMat, finite-difference Hessian to precondition DFT's relaxation, 3 runs (48 atoms): 15 to 17 s each on 4 vCPUs (Intel Xeon), summing to 49 s.", "ABINIT, r²SCAN relaxation, 3 runs (48 atoms): from 35 min (3 k-points, 5 steps) to 3.5 h (24 k-points, 3 steps) on 16 vCPUs, summing to 5.3 h.", "ABINIT, r²SCAN single point with band energies, unfinished, 2 runs (48 atoms): 79 min (10 k-points) and 82 min (24 k-points) on 16 vCPUs (AMD EPYC).", "Together these used 143 vCPU-hours."]}}